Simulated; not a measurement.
{"formula": "Sb16Te3", "space_group": "R-3m", "property": "surface energy and work function", "of": {"face": "(0 0 0 1)", "terminations": ["Sb, with Sb at 1.52 Å, Sb at 3.81 Å, Sb at 5.33 Å, Sb at 7.60 Å, Sb at 9.11 Å, Sb at 11.39 Å, Sb at 12.90 Å, Sb at 15.17 Å, Sb at 16.69 Å, Sb at 18.96 Å, Sb at 20.47 Å and Sb at 22.77 Å beneath it as cut", "Te, with Sb at 1.69 Å beneath it as cut"]}, "method": {"name": "r²SCAN+rVV10 on a slab", "program": "dft", "known_error": "In our r²SCAN tests, work functions were 0.2 eV too low on average and up to 0.7 (37 faces of 16 crystals), and five elements' mean surface energies within 21% of measurement; compounds' are untested."}, "notes": ["The surface stress is rough: in our test on one face of a metal, it went from 0.8 to 1.9 N/m with the mesh and the thickness.", "Layers, chains or molecules can stay where the learned potential left them, with forces under the limit, so the outer atoms' moves are unsure.", "The cut breaks only long contacts, 18.6 Sb–Te (3.53 Å) per nm², for the two new faces together.", "The slab's two sides differ, so its energy and stress are their means, and any pair of numbers is in the order of the terminations.", "The slab is bare and stoichiometric. A learned potential (PET-OMat) chose its cut and starting positions, from which r²SCAN+rVV10 relaxed it, with its middle held. A reconstruction may have been missed, and no other thickness was tried.", "The values leave out spin–orbit coupling."], "caution": "The crystal's structure or ground state is in some doubt; see the notes after the results.", "values": {"mean_surface_energy_J_per_m2": 0.22, "work_function_eV": [4.27, 4.4], "mean_tensile_surface_stress_averaged_over_directions_N_per_m": 0.8, "outer_atoms_move_out_from_slab_middle_A": [{"Sb": 0.03}, {"Te": -0.01}]}, "structure": {"cell": {"a": 4.321, "c": 109.71}, "sites": [["Sb", "6c", 0, 0, 0.056], ["Sb", "6c", 0, 0, 0.1045], ["Sb", "6c", 0, 0, 0.1598], ["Sb", "6c", 0, 0, 0.2081], ["Sb", "6c", 0, 0, 0.2635], ["Sb", "6c", 0, 0, 0.3156], ["Sb", "6c", 0, 0, 0.4241], ["Sb", "6c", 0, 0, 0.4724], ["Te", "3a", 0, 0, 0], ["Te", "6c", 0, 0, 0.3665]], "relaxed_in": "r²SCAN+rVV10", "starting_structure": "a calculated one from the Materials Project", "slab": {"atoms": 19, "thickness_A": 36.6, "surface_cell": {"a": 4.32, "b": 4.32, "gamma": 120.0}}}, "ground_state": {"method": "r²SCAN+rVV10", "program": "dft", "energy_above_hull_meV_per_atom": 2, "magnetic_order": "none"}, "notes_on_the_results": {"notes": ["The remaining notes are on the crystal's structure and ground state.", "The ground state's bands, in r²SCAN+rVV10, touch or overlap only slightly, and that functional can close a real gap."]}, "run_times": {"this_property": ["The learned potential PET-OMat, first guess at the structure, which DFT may not use (19 atoms): 9 s on 4 vCPUs (Intel Xeon).", "The learned potential PET-OMat, screening and relaxations of candidate slabs, 4 runs: from 79 s (at most 112 atoms, 1 face) to 4.0 min (at most 131 atoms, 1 face) on 16 vCPUs, summing to 11 min.", "r²SCAN+rVV10 relaxation in a fixed cell, 4 runs (cell with vacuum): from 95 s (19 atoms, 81 k-points, 5 steps) to 5.2 min (76 atoms, 9 k-points, 8 steps) on 16 vCPUs (Intel Xeon), summing to 14 min.", "r²SCAN+rVV10 single point, 2 runs (19 atoms): 44 s (169 k-points, cell with vacuum) and 3.0 min (338 k-points) on 4 vCPUs.", "r²SCAN+rVV10 single point, 5 runs: from 84 s (19 atoms, 468 k-points) to 4.9 min (19 atoms, 546 k-points) on 16 vCPUs (Intel Xeon), summing to 19 min.", "Together these used 12 vCPU-hours.", "These runs were for 4 cuts of its faces together."]}}